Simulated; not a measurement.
{"formula": "Ag2HgGeTe2S2", "space_group": "C2", "property": "point defect", "of": {"defect": "N on Te's site"}, "method": {"name": "HSE06 supercell at one k-point, with the atoms held where r²SCAN+rVV10 left them after a search in PBEsol, and corrected for its size", "program": "VASP 6.6.1, with our DFT code for the band gap and the permittivities, our DFT code for the step to the valence-band top, and pydefect 0.10.1 for the correction", "known_error": "Only two deep acceptors' levels were checked, which were 0.06 and 0.13 eV deeper than measured. Any check of this hybrid's levels against measurement, here or in the notes, used r²SCAN's step from the supercell's highest filled level to the valence-band top. None was repeated with the hybrid's own step, which is used here. That step is calculated in our DFT code, and is taken to be the same in VASP."}, "notes": ["Charges from +1 to −1 were calculated, in a supercell of 48 atoms whose images lie 11.2 Å apart. There, at one mean-value k-point, away from Γ, VASP relaxed nine defect structures with PBEsol, and then, with r²SCAN+rVV10, the best at each charge that the defect held. A relaxation stops, often at its first step in the second functional, once it is predicted to gain under 4 meV more in the first or 8 meV in the second, and that gain is counted. One that runs out of steps may have up to 50 meV left. The size correction (after Kumagai and Oba) uses a static permittivity of 12.4 to 16.5 by axis, from our DFT code's perturbation theory with r²SCAN. That functional gives this crystal a direct gap of only 0.45 eV, so the permittivity is a rough one, from a coarse k-mesh that avoids the points of high symmetry.", "Only the nearest neighbours are listed, so longer bonds may be left out.", "The remaining notes are on the crystal's structure and ground state.", "r²SCAN+rVV10 puts Cu's and Ag's filled d levels too high, so such a compound's gap is typically 0.6 to 1.1 eV too narrow, and can close.", "With spin–orbit coupling a gap in r²SCAN+rVV10 is usually too narrow, so it needn't be nearer the real one than the gap without."], "caution": "Some of these results are doubtful; see the notes after them.", "structure": {"cell": {"a": 13.286, "b": 5.929, "c": 5.912, "beta": 114.69}, "sites": [["Ag", "4c", 0.245, 0, 0.3191], ["Hg", "2a", 0, 0.4226, 0], ["Ge", "2b", 0, 0.9197, 0.5], ["Te", "4c", 0.139, 0.1829, 0.8427], ["S", "4c", 0.1063, 0.7268, 0.3582]], "relaxed_in": "r²SCAN+rVV10", "starting_structure": "a calculated one from the Open Quantum Materials Database"}, "values": {"host_band_gap_eV": 0.86, "stable_charges": [0, -1], "transition_levels": [{"charges": "0/-1", "above_valence_band_eV": null, "below_conduction_band_eV": null}]}, "ground_state": {"method": "r²SCAN+rVV10", "program": "our DFT code", "energy_above_hull_meV_per_atom": 47, "magnetic_order": "none"}, "notes_on_the_results": {"notes": ["VASP then ran HSE06 on three of the defect's structures and on the perfect cell, with the atoms held. Those are the states that were stable in r²SCAN or might become so, and the hybrid hasn't tested any other charge. The valence-band top is the perfect cell's highest level, moved by HSE06's own step from its k-point to the true top, and the gap of 0.9 eV is HSE06's by our DFT code. These values leave out spin–orbit coupling, which narrows the ground state's gap by 0.11 eV. The step from the perfect cell's highest filled level to the valence-band top is 0.18 eV, by two HSE06 runs in our DFT code on r²SCAN+rVV10's structures: the perfect supercell at its one k-point, and the crystal's own cell on a k-mesh. Having only one k-point shifts that level, usually downwards through the exact exchange, and counting the step from it cancels that error.", "A carrier is widely spread in the hybrid. In so small a cell its exchange with itself and the size correction then make its level too deep, so that isn't settled. In our tests such acceptors came out 0.15 to 0.35 eV deeper than measured.", "As the Fermi level rises through the gap, the defect's charge goes from 0 to −1. (0/−1) isn't settled, and came out 0.09 eV above the valence-band top and 0.78 eV below the conduction-band bottom. No positive state was found to be stable in the gap.", "At a charge of −1, it has 1 Ge at 1.84 Å, 1 Hg at 2.19 Å and 2 Ag at 2.26 Å, where Te had 1 Ge at 2.61 Å, 1 Hg at 2.78 Å and 2 Ag at 2.79 to 2.84 Å, and lies 0.5 Å off the site, and 2 Ag atoms have moved 0.7 to 0.9 Å towards the defect's site. At a charge of 0, with one unpaired electron, it has 1 Ge at 1.84 Å, 1 Hg at 2.18 Å and 2 Ag at 2.21 to 2.25 Å, where Te had 1 Ge at 2.61 Å, 1 Hg at 2.78 Å and 2 Ag at 2.79 to 2.84 Å, and lies 0.5 Å off the site, and 2 Ag atoms have moved 1.0 Å towards the defect's site.", "In HSE06 some of the charge is in a band at a charge of +1, so that state is left out.", "At a charge of 0 a carrier has a wide orbital, which in so small a cell gains up to 0.10 eV too much by exchange with itself, so it may be bound that much less.", "At a charge of +1 at least one starting structure didn't settle, or rearranged the whole cell, and is left out."]}, "run_times": {"this_property": ["Our DFT code, r²SCAN single point, 2 runs (8 atoms): 6 s (48 k-points) and 11 s (200 k-points) on 4 vCPUs.", "Our DFT code, r²SCAN single point with band energies, 4 runs (8 atoms): from 11 s (120 k-points, bands at 10 k-points) to 35 s (120 k-points, bands at 179 k-points) on 4 vCPUs (Intel Xeon), summing to 83 s.", "Our DFT code, HSE06 single point with band energies (8 atoms, 75 k-points, bands at 3 k-points): 81 s on 16 vCPUs (AMD EPYC).", "Our DFT code, HSE06 single point (8 atoms, 75 k-points): 70 s on 16 vCPUs (AMD EPYC).", "Our DFT code, r²SCAN DFPT permittivity and Born charges with their ground state (8 atoms, 42 k-points): 4.3 min on 4 vCPUs (Intel Xeon 6975P-C).", "Our DFT code, r²SCAN DFPT Γ-point phonons with their ground state (8 atoms, 42 k-points): 33 min on 4 vCPUs (Intel Xeon 6975P-C).", "pydefect, finite-size charge corrections, 10 runs: 2 to 3 s each on 4 vCPUs, summing to 27 s.", "Our DFT code, HSE06 single point of the perfect supercell for the step to the valence-band top (48 atoms, 1 k-point): 23 s on 16 vCPUs (Intel Xeon).", "Our DFT code, HSE06 single point with band edges for the step to the valence-band top (8 atoms, 100 k-points): 98 s on 16 vCPUs (Intel Xeon).", "Its runs, timed or not, include those on the perfect crystal, and the semilocal search for the defect's structures."]}}